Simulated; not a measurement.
{"formula": "BaPt2S3", "space_group": "P4_12_12", "property": "point defect", "of": {"defect": "F on S's site", "site": ["S", "8b", 0.165, 0.256, 0.7461]}, "method": {"name": "HSE06 supercell at one k-point, with the atoms held where r²SCAN left them after a search in PBEsol, and corrected for its size", "program": "VASP 6.6.1, with our DFT code for the band gap and the permittivities, and pydefect 0.10.1 for the correction"}, "notes": ["Only the nearest neighbours are listed, so longer bonds may be left out.", "The remaining notes are on the crystal's structure and ground state.", "The gap in r²SCAN is typically 20 to 30% too narrow, by our tests."], "caution": "Some of these results are doubtful; see the notes after them.", "structure": {"cell": {"a": 6.815, "c": 12.387}, "sites": [["Ba", "4a", 0.1768, 0.1768, 0], ["Pt", "8b", 0.0062, 0.25, 0.3749], ["S", "4a", 0.7444, 0.7444, 0], ["S", "8b", 0.165, 0.256, 0.7461]], "relaxed_in": "r²SCAN", "starting_structure": "a measured one from the Crystallography Open Database"}, "values": {"host_band_gap_eV": 2.07, "stable_charges": [1, -1], "further_charges_may_be_stable": true, "transition_levels": [{"charges": "+1/-1", "above_valence_band_eV": 0.96, "below_conduction_band_eV": 1.12}]}, "ground_state": {"method": "r²SCAN", "program": "our DFT code", "energy_above_hull_meV_per_atom": 0, "magnetic_order": "none"}, "notes_on_the_results": {"notes": ["Charges from +1 to −1 were calculated, in a supercell of 48 atoms whose images lie 9.6 Å apart. There, at one mean-value k-point, away from Γ, VASP relaxed 14 defect structures with PBEsol, and then, with r²SCAN, the best at each charge that the defect held. A relaxation stops, often at its first step in the second functional, once it is predicted to gain under 4 meV more in the first or 8 meV in the second, and that gain is counted. One that runs out of steps may have up to 50 meV left. The size correction (after Kumagai and Oba) uses a static permittivity of 13.5 to 17.0 by axis. Of two sites it is on the one that is lowest at a charge of +1, by 1.66 eV in PBEsol. Its other charges were started only there, and on another site its levels may differ.", "VASP then ran HSE06 on four of the defect's structures and on the perfect cell, with the atoms held. Those are the states that were stable in r²SCAN or might become so, and the hybrid hasn't tested any other charge. The valence-band top is the perfect cell's highest level, moved by r²SCAN's step from its k-point to the true top, and the gap of 2.1 eV is HSE06's by our DFT code. These values leave out spin–orbit coupling, which narrows the ground state's gap by 0.02 eV.", "As the Fermi level rises through the gap, the defect's charge goes from +1 to −1. (+1/−1) lies 0.96 eV above the valence-band top and 1.12 eV below the conduction-band bottom. It takes more than one electron at once, but there the charge 0 lies 0.07 eV higher, so near that a negative U isn't shown.", "Counting from the valence-band top, the study from r²SCAN's energies, in the same gap, has (+1/−1) at 0.92 eV.", "At a charge of +1, it has 2 Pt at 2.24 to 2.28 Å and 2 Ba at 3.02 Å, where S had 2 Pt at 2.34 Å and 1 Ba at 3.19 Å, and lies 0.6 Å off the site. At a charge of −1, it has 2 Ba at 2.41 Å, where S had 2 Pt at 2.34 Å and 1 Ba at 3.19 Å (of which 2 Pt are now 3.49 to 3.66 Å away), and lies 1.6 Å off the site.", "Another form of this crystal is 4 meV per atom lower, so this one may be unstable to a distortion that this supercell can't hold."], "on_the_method": {"known_error": "Twenty donors' levels were 0.13 eV from measured ones on average, but the eight deeper than 0.1 eV were 0.3 off and the worst 1.2."}}, "run_times": {"this_property": ["Our DFT code, r²SCAN single point (24 atoms, 16 k-points): 16 s on 4 vCPUs (AMD EPYC).", "Our DFT code, HSE06 single point with band energies (24 atoms, 32 k-points, bands at 3 k-points): 3.0 min on 32 vCPUs (AMD EPYC).", "Our DFT code, r²SCAN single point with band energies (24 atoms, 75 k-points, bands at 4 k-points): 16 s on 16 vCPUs (AMD EPYC).", "Our DFT code, r²SCAN DFPT Γ-point phonons, permittivity and Born charges with their ground state (24 atoms, 36 k-points, further k-points of its own for the field's response): 3.7 min on 16 vCPUs (AMD EPYC).", "pydefect, finite-size charge corrections, 17 runs: 2 to 4 s each on 4 vCPUs (AMD EPYC), summing to 51 s.", "Its runs, timed or not, include those on the perfect crystal, and the semilocal search for the defect's structures."]}}